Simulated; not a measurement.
{"material": "amorphous Ta₅₀Ti₃₀Pb₂₀ oxide", "nominal_atomic_percent": {"O": 67.21, "Pb": 6.56, "Ta": 16.39, "Ti": 9.84}, "how_its_cells_were_made": "The learned potential PET-MAD-S 1.6 cooled 6 melts of about 98 atoms (starting temperature 4000 to 4400 K) at 87 to 97 K/ps, with its pressure corrected to DFT's, to 45% of their starting temperature, and then to 300 K in a few ps. VASP, in r²SCAN+rVV10 without spin, then relaxed each glass's atoms and volume at 0 K. Springs kept the hot anions from pairing. So fast a quench leaves more disorder than a real glass has, and the composition may really crystallise or unmix.", "cell": "Number 5 of 6. One cell's values scatter about the glass's.", "atoms_in_the_cell": {"O": 66, "Pb": 6, "Ta": 16, "Ti": 10}, "structure": {"method": "A learned potential's quench, last relaxed in r²SCAN+rVV10 by our DFT code.", "cubic_cell_side_angstrom": 11.005, "positions_angstrom": {"O": [[6.73, 7.92, 1.51], [9.58, 9.04, 1.27], [8.03, 4.87, 3.51], [5.71, 0.7, 0.2], [5.36, 6.36, 3.38], [1.52, 4.97, 9.0], [7.85, 9.37, 4.33], [4.19, 0.63, 9.1], [9.3, 10.97, 6.1], [4.02, 9.43, 1.4], [3.03, 7.09, 2.3], [0.27, 1.63, 5.03], [9.63, 4.7, 9.31], [7.27, 2.75, 9.95], [7.02, 8.93, 7.19], [3.44, 0.75, 1.35], [9.44, 8.31, 6.5], [6.39, 0.17, 5.78], [4.42, 2.78, 10.75], [6.72, 7.45, 9.09], [6.73, 0.31, 8.62], [10.54, 10.51, 3.58], [2.68, 10.22, 4.15], [3.52, 3.94, 6.41], [2.16, 10.93, 10.36], [0.52, 9.47, 5.96], [10.28, 7.84, 3.92], [8.69, 1.37, 2.75], [10.22, 3.27, 3.18], [0.37, 7.44, 10.95], [0.64, 7.12, 8.03], [0.4, 0.71, 7.92], [8.85, 1.54, 8.09], [2.7, 5.17, 0.29], [8.44, 2.4, 5.79], [5.97, 4.31, 5.4], [2.47, 7.61, 5.47], [6.54, 5.08, 10.85], [5.02, 9.32, 9.92], [5.93, 2.59, 7.59], [4.5, 9.23, 6.12], [7.93, 9.48, 10.28], [10.52, 9.63, 9.42], [9.26, 7.66, 8.71], [4.32, 4.52, 8.93], [2.73, 5.04, 4.07], [10.79, 3.34, 7.23], [0.75, 5.79, 2.37], [4.78, 6.96, 0.37], [4.45, 6.25, 6.75], [2.37, 2.41, 8.59], [2.87, 0.45, 6.55], [9.39, 5.81, 6.88], [8.95, 3.7, 0.84], [7.16, 6.99, 5.58], [10.84, 0.79, 1.17], [8.54, 6.57, 10.99], [5.27, 9.25, 3.55], [4.81, 1.16, 3.32], [1.06, 5.33, 6.26], [1.54, 1.67, 2.7], [2.03, 9.46, 7.91], [3.65, 3.61, 2.23], [6.5, 2.95, 2.07], [6.96, 5.34, 7.8], [1.59, 2.74, 0.04]], "Pb": [[2.87, 2.23, 4.87], [9.26, 0.55, 10.13], [7.65, 10.04, 2.0], [10.42, 5.53, 4.31], [2.41, 7.12, 9.92], [0.72, 8.37, 2.25]], "Ta": [[5.24, 4.58, 7.26], [10.72, 1.37, 3.13], [2.62, 9.43, 5.97], [8.37, 3.24, 2.52], [4.77, 2.33, 1.66], [9.68, 9.38, 4.88], [4.88, 7.73, 2.11], [7.9, 7.0, 7.42], [2.81, 5.69, 5.77], [2.31, 0.56, 8.37], [10.26, 1.58, 6.66], [10.84, 5.09, 7.9], [7.3, 1.44, 6.9], [10.91, 8.76, 7.75], [2.79, 3.83, 9.9], [9.65, 8.08, 10.65]], "Ti": [[2.43, 5.37, 2.19], [5.79, 1.76, 9.64], [6.6, 9.44, 9.04], [6.59, 6.87, 10.87], [6.63, 5.64, 4.45], [4.02, 10.55, 2.98], [8.14, 4.37, 10.36], [6.26, 9.4, 5.51], [1.58, 1.19, 0.84], [4.09, 10.66, 10.77]]}}, "density": {"method": "The volume that VASP's r²SCAN+rVV10 gave after the learned potential's quench.", "known_error": "It was 4% from the measured density (root mean square) in 45 oxide glasses and dense films.", "g_per_cm3": 7.07}, "thermal_conductivity": {"method": "Calculated by the harmonic theory of Allen and Feldman, in r²SCAN+rVV10 without spin, by our plane-wave PAW DFT code. That relaxed the cell's atoms again at its volume, to 0.003 eV/Å, and found its force constants by perturbation theory, at 500 eV and Γ. They were interpolated to 4×4×4 wavevectors, with the long-ranged forces of the Born charges. A mode's diffusivity sums its couplings to the others by the heat flux, and we gave that sum's delta function a Gaussian's standard deviation of 1.1 meV, which is four spacings of the lower half of the modes. The modes have Bose–Einstein statistics, and the structure is frozen at every temperature. Anharmonicity, the long free paths of sound waves, any electrons' heat and a film's interfaces are left out.", "known_error": "It usually reads low, and it failed its check on films. For about 55 bulk oxide glasses at room temperature, it gave a median 0.8 of the measured value, and 0.65 to 1.1 for eight in ten. About a quarter of those were measured as diffusivities, which we multiplied by our own heat capacities. For 19 oxide and nitride films the median was 0.8 too, but that range was 0.5 to 1.6, and it predicted the changes between one laboratory's films no better than assuming none. In–Zn and In–Ga–Zn oxides read 0.45 to 0.75, and no oxide of Hf or Zr could be checked. Other temperatures are nearly unchecked, and the cold values can be much lower still, as Si₃N₄'s was at 100 K.", "cautions": ["Some of these results are doubtful; see the notes after them."], "at_300_k_w_per_m_k": 0.744, "along_x_y_and_z_at_300_k_w_per_m_k": [0.771, 0.733, 0.728], "by_temperature_w_per_m_k": {"100 K": 0.377, "150 K": 0.515, "200 K": 0.616, "250 K": 0.69, "300 K": 0.744, "400 K": 0.813, "500 K": 0.852, "600 K": 0.876}, "notes_on_the_results": {"cautions": ["In this cell, some interpolated modes away from Γ are imaginary, and are left out."]}}, "dielectric_response": {"method": "Perturbation theory in r²SCAN+rVV10 by our DFT code, on a shifted 2×2×2 mesh, with the ions' part from the harmonic modes at Γ. One soft mode can dominate that part in a cell.", "known_error": "These weren't themselves checked against measurements. In 356 oxide cells both constants were a median 2% above those of a method in VASP, whose static constant erred by about 25% against measured oxides. That one was 1.6 to 1.8 times too high for five of nine films with much La or Zr, and only 0.4 to 0.6 of the four highest measured constants, those of Nb₂O₅, SrTa₂O₆, LaLuO₃ and a bismuth borate.", "electronic_dielectric_constant": 4.83, "static_dielectric_constant": 32.7, "mean_born_charges_e": {"O": -2.63, "Pb": 3.37, "Ta": 6.52, "Ti": 4.93}}, "run_times": ["r²SCAN+rVV10 relaxation, perturbation theory with a field and Allen–Feldman sums in our DFT code (98 atoms): 520 s on 16 vCPUs (AMD EPYC)."]}